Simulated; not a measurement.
{"formula": "NiGeAs", "space_group": "Pmn2_1", "property": "relaxed structure and formation energy", "method": {"name": "r²SCAN", "program": "dft", "known_error": "On compounds other than oxides and halides in our tests, it missed measured formation enthalpies by 0.06 eV per atom and volumes by 1.6% on average. Its competing phases and elements may have used any of our builds. Put on one zero, their energies agreed within 0.13 meV per atom in nine of ten, but about one magnetic run in fifty ended in another state."}, "notes": ["A learned potential took the relaxation's first steps, and DFT finished it. No distortion of lower symmetry was looked for, except any that an order of spins or orbitals brings, so the crystal may be unstable against one.", "The hull is built from a list of measured and predicted phases of these elements, in the same method. Most of those were relaxed by a learned potential and then loosely by DFT, which in a few left the potential's cell as it was.", "In our tests the cohesive energies of 22 transition metals missed by 0.4 eV per atom on average, and a compound carries its elements' errors in proportion.", "The states at the Fermi level are averaged over about 0.1 eV.", "The formation energy is relative to ferromagnetic fcc Ni, diamond Ge and black As (not its usual form).", "Our list of phases has no other structure of this formula, so none was compared."], "values": {"formation_energy_eV_per_atom": -0.191, "energy_above_hull_meV_per_atom": 37, "cohesive_energy_eV_per_atom": 3.99, "band_gap_eV": 0.0, "states_at_fermi_level_per_eV_per_atom": 0.18, "unenhanced_sommerfeld_coefficient_mJ_per_K2_per_mol_of_atoms": 0.42, "density_g_per_cm3": 7.3, "volume_Å3_per_atom": 15.63, "magnetic_order": "none", "dimensions_of_bonding": 3, "is_polar": true, "nearest_neighbours_Å": {"Ni–As": 2.36, "Ni–Ge": 2.39}, "neighbours": {"Ni": "3 As at 2.36 Å and 3 Ge (1 at 2.39 and 2 at 2.41 Å)", "Ge": "3 Ni (1 at 2.39 and 2 at 2.41 Å) and 1 As at 2.49 Å [4 more As at 3.30 to 3.36 Å]", "As": "3 Ni at 2.36 Å and 1 Ge at 2.49 Å"}, "shortest_distances_of_other_pairs_Å": {"Ni–Ni": 3.0, "Ge–Ge": 3.0}, "lowest_mixture_of_other_formulas": [{"formula": "NiAs2", "space_group": "Pnnm", "share_of_atoms": 0.5, "formation_energy_eV_per_atom": -0.28, "structure_is_from": "the Materials Project"}, {"formula": "NiGe", "space_group": "Pnma", "share_of_atoms": 0.333, "formation_energy_eV_per_atom": -0.263, "structure_is_from": "the Materials Project"}, {"formula": "Ge", "share_of_atoms": 0.167}], "energy_above_that_mixture_meV_per_atom": 37}, "structure": {"cell": {"a": 2.995, "b": 5.266, "c": 5.946}, "sites": [["Ni", "2a", 0, 0.2416, 0], ["Ge", "2a", 0, 0.4352, 0.3637], ["As", "2a", 0, 0.0719, 0.6318]], "relaxed_in": "r²SCAN", "before_relaxation": {"source": "a calculated one from the Alexandria database", "space_group": "Pmn2_1", "cell": {"a": 2.986, "b": 5.357, "c": 6.01}, "sites": [["Ni", "2a", 0, 0.2411, 0], ["Ge", "2a", 0, 0.4354, 0.3615], ["As", "2a", 0, 0.0742, 0.6326]]}}, "notes_on_the_results": {"notes": ["Through its 3 As, Ni shares corners with 6 Ni (Ni–As–Ni 79 to 125°). That count leaves out Ge.", "The relaxed crystal is itself among the listed phases, one from Alexandria.", "No lower state came from starting with parallel spins."]}, "run_times": {"relaxation_and_ground_state": ["The learned potential PET-OMat, first guess at the structure, which DFT may not use (6 atoms): 13 s on 4 vCPUs (AMD EPYC).", "r²SCAN single point, 5 runs (6 atoms): from 7 s (108 k-points, spin-polarised) to 45 s (924 k-points) on 4 vCPUs, summing to 2.1 min.", "r²SCAN relaxation, 2 runs (6 atoms): 40 s (400 k-points, 6 steps) and 40 s (924 k-points, 4 steps) on 4 vCPUs.", "r²SCAN single point with band energies (6 atoms, 480 k-points, bands at 390 k-points): 66 s on 4 vCPUs (Intel Xeon).", "Together these used 19 vCPU-minutes."]}}